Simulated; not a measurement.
{"series": "Exchange of F in MF4 with NH3, in the gas", "what_changes": "the central atom, M", "about": "These values are gathered from the members' own records, and the series may have further members that aren't given here. A pair of members is compared in the methods that have both. The methods disagree on it if two put it in opposite orders, each by more than any stated margin, and it's otherwise too close to tell if one is within that margin. Signs are counted likewise. A percentage is null where the mean size is within the margin. Agreement between methods doesn't show that they're right.", "quantities": [{"quantity": "the reaction's enthalpy at 298 K, in kJ/mol", "methods_and_checks": ["Single points, in Gaussian bases, on PBE0-D3(BJ) structures, with shared vibrational and spin–orbit terms. CCSD(T) is in a triple-zeta basis, with MP2's correction to quadruple zeta. A member may never have been made. The check that follows covers only the members that are marked as within it. On 30 measured exchange enthalpies (nearly all the mean, per ligand, of replacing all of a centre's halides, methyls or hydrides with HF or water), ωB97M-V is off by a mean of 5 kJ/mol (11%), and passes the marks that were set beforehand."], "members": [{"member": "TiF4", "ωB97M-V": 92.6, "PBE0-D3(BJ)": 89.8, "r²SCAN-D4": 99.8, "ωB97M(2)": 95.0, "CCSD(T)": 84.9}, {"member": "ZrF4", "ωB97M-V": 111.7, "PBE0-D3(BJ)": 108.0, "r²SCAN-D4": 115.9, "ωB97M(2)": 112.5, "CCSD(T)": 106.1}, {"member": "HfF4", "ωB97M-V": 104.1, "PBE0-D3(BJ)": 101.6, "r²SCAN-D4": 109.4, "ωB97M(2)": 104.1, "CCSD(T)": 108.2}, {"member": "VF4", "ωB97M-V": 45.4, "PBE0-D3(BJ)": 40.7, "r²SCAN-D4": 49.2, "ωB97M(2)": 43.9, "CCSD(T)": 30.2}, {"member": "MoF4", "ωB97M-V": 37.8, "PBE0-D3(BJ)": 33.3, "r²SCAN-D4": 40.8, "ωB97M(2)": 37.9, "CCSD(T)": 26.7}, {"member": "WF4", "note": "In ωB97M-V, the saddle is a mixture of spins (⟨S²⟩ is 0.47, against 0.00 for a pure singlet), and its energy isn't corrected for that. Its own record has more doubts.", "ωB97M-V": 44.1, "PBE0-D3(BJ)": 39.1, "r²SCAN-D4": 45.3, "ωB97M(2)": 39.2, "CCSD(T)": 34.5}, {"member": "SiF4", "note": "It's within the check.", "ωB97M-V": 63.4, "PBE0-D3(BJ)": 59.8, "r²SCAN-D4": 69.1, "ωB97M(2)": 64.9, "CCSD(T)": 68.6}, {"member": "GeF4", "ωB97M-V": 18.4, "PBE0-D3(BJ)": 15.9, "r²SCAN-D4": 24.7, "ωB97M(2)": 19.9, "CCSD(T)": 15.2}, {"member": "SnF4", "ωB97M-V": 22.2, "PBE0-D3(BJ)": 18.7, "r²SCAN-D4": 28.8, "ωB97M(2)": 22.5, "CCSD(T)": 15.8}], "agreement": {"margin": 4.0, "all methods": {"on_each_member's_sign": {"agree": 9, "disagree": 0}, "on_each_pair's_order": {"agree": 31, "disagree": 1, "too_close_to_tell": 4}}, "PBE0-D3(BJ) against ωB97M-V": {"on_each_member's_sign": {"agree": 9, "disagree": 0}, "on_each_pair's_order": {"agree": 34, "disagree": 0, "too_close_to_tell": 2}, "mean_difference": -3.64, "mean_absolute_difference_as_percent_of_the_mean_size": 6.1, "mean_absolute_difference_in_changes_between_members_as_percent_of_their_mean_size": 2.7}, "r²SCAN-D4 against ωB97M-V": {"on_each_member's_sign": {"agree": 9, "disagree": 0}, "on_each_pair's_order": {"agree": 34, "disagree": 0, "too_close_to_tell": 2}, "mean_difference": 4.81, "mean_absolute_difference_as_percent_of_the_mean_size": 8.0, "mean_absolute_difference_in_changes_between_members_as_percent_of_their_mean_size": 5.5}, "ωB97M(2) against ωB97M-V": {"on_each_member's_sign": {"agree": 9, "disagree": 0}, "on_each_pair's_order": {"agree": 33, "disagree": 0, "too_close_to_tell": 3}, "mean_difference": 0.0222, "mean_absolute_difference_as_percent_of_the_mean_size": 2.4, "mean_absolute_difference_in_changes_between_members_as_percent_of_their_mean_size": 5.6}, "CCSD(T) against ωB97M-V": {"on_each_member's_sign": {"agree": 9, "disagree": 0}, "on_each_pair's_order": {"agree": 32, "disagree": 0, "too_close_to_tell": 4}, "mean_difference": -5.5, "mean_absolute_difference_as_percent_of_the_mean_size": 12.6, "mean_absolute_difference_in_changes_between_members_as_percent_of_their_mean_size": 19.0}}}, {"quantity": "the saddle point's enthalpy over the separate reactants at 298 K, in kJ/mol", "methods_and_checks": ["Single points, in Gaussian bases, on PBE0-D3(BJ) structures, with shared vibrational and spin–orbit terms. CCSD(T) is in a triple-zeta basis, with MP2's correction to quadruple zeta. A member may never have been made. The check that follows covers only the members that are marked as within it. A check on 9 measured activation energies (of β-hydride elimination from alkyls of B, Al and Ga, and of the decay of SiH4, Si2H6 and GeH4) missed its marks, as only 5 gave a saddle in PBE0. With ωB97M-V added for such saddles, 9 of the same cases give one, and ωB97M-V is off by a mean of 10 kJ/mol (6.3%), and most on Si2H6, whose saddle lies under its products. Its changes between like molecules are 83% off, and too few are clear for a verdict. Any complex of the two reactants isn't calculated here. Where a Lewis acid meets a base such as NH3 or H2O, the barrier from their complex can be higher by 100 kJ/mol or more."], "members": [{"member": "TiF4", "note": "In enthalpy the saddle lies below the separate products, so parting those takes more than this barrier.", "ωB97M-V": 75.6, "PBE0-D3(BJ)": 70.6, "r²SCAN-D4": 71.0, "ωB97M(2)": 78.7, "CCSD(T)": 70.5}, {"member": "MoF4", "note": "In enthalpy the saddle lies below the separate products, so parting those takes more than this barrier.", "ωB97M-V": 20.7, "PBE0-D3(BJ)": 13.3, "r²SCAN-D4": 16.8, "ωB97M(2)": 21.9, "CCSD(T)": 12.9}, {"member": "WF4", "note": "In ωB97M-V, the saddle is a mixture of spins (⟨S²⟩ is 0.47, against 0.00 for a pure singlet), and its energy isn't corrected for that. Its own record has more doubts.", "ωB97M-V": 57.1, "PBE0-D3(BJ)": 44.6, "r²SCAN-D4": 44.6, "ωB97M(2)": 63.0, "CCSD(T)": 65.7}, {"member": "SiF4", "ωB97M-V": 100.3, "PBE0-D3(BJ)": 92.0, "r²SCAN-D4": 92.1, "ωB97M(2)": 107.2, "CCSD(T)": 116.5}, {"member": "GeF4", "ωB97M-V": 35.9, "PBE0-D3(BJ)": 28.8, "r²SCAN-D4": 25.1, "ωB97M(2)": 41.8, "CCSD(T)": 43.8}, {"member": "SnF4", "note": "The saddle lies below the separate reactants, which first bind to each other. In enthalpy the saddle lies below the separate products, so parting those takes more than this barrier.", "ωB97M-V": -6.5, "PBE0-D3(BJ)": -13.0, "r²SCAN-D4": -15.3, "ωB97M(2)": -2.8, "CCSD(T)": -4.6}], "agreement": {"margin": 4.0, "all methods": {"on_each_member's_sign": {"agree": 5, "disagree": 0, "too_close_to_tell": 1}, "on_each_pair's_order": {"agree": 15, "disagree": 0}}, "PBE0-D3(BJ) against ωB97M-V": {"on_each_member's_sign": {"agree": 6, "disagree": 0}, "on_each_pair's_order": {"agree": 15, "disagree": 0}, "mean_difference": -7.8, "mean_absolute_difference_as_percent_of_the_mean_size": 15.8, "mean_absolute_difference_in_changes_between_members_as_percent_of_their_mean_size": 6.0}, "r²SCAN-D4 against ωB97M-V": {"on_each_member's_sign": {"agree": 6, "disagree": 0}, "on_each_pair's_order": {"agree": 15, "disagree": 0}, "mean_difference": -8.13, "mean_absolute_difference_as_percent_of_the_mean_size": 16.5, "mean_absolute_difference_in_changes_between_members_as_percent_of_their_mean_size": 8.6}, "ωB97M(2) against ωB97M-V": {"on_each_member's_sign": {"agree": 5, "disagree": 0, "too_close_to_tell": 1}, "on_each_pair's_order": {"agree": 15, "disagree": 0}, "mean_difference": 4.45, "mean_absolute_difference_as_percent_of_the_mean_size": 9.0, "mean_absolute_difference_in_changes_between_members_as_percent_of_their_mean_size": 5.4}, "CCSD(T) against ωB97M-V": {"on_each_member's_sign": {"agree": 6, "disagree": 0}, "on_each_pair's_order": {"agree": 15, "disagree": 0}, "mean_difference": 3.62, "mean_absolute_difference_as_percent_of_the_mean_size": 16.0, "mean_absolute_difference_in_changes_between_members_as_percent_of_their_mean_size": 23.2}}}]}